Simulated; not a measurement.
{"series": "Ions by the loss of NH2 from SnMeₙ(NH2), in the gas", "what_changes": "the number of Me ligands, n", "about": "These values are gathered from the members' own records, and the series may have further members that aren't given here. A pair of members is compared in the methods that have both. The methods disagree on it if two put it in opposite orders, each by more than any stated margin, and it's otherwise too close to tell if one is within that margin. Signs are counted likewise. A percentage is null where the mean size is within the margin. Agreement between methods doesn't show that they're right.", "quantities": [{"quantity": "the threshold at 0 K of dissociative attachment, with the electron on what is lost, in eV", "methods_and_checks": ["A threshold is the least energy that an electron has to bring for the parts at rest, with no barrier or resonance calculated, and a negative one means that the step gives out energy. Single points in PySCF, in a triple-zeta basis with diffuse functions (quadruple zeta for CCSD(T)), on ωB97X-D3(BJ) structures, with a shared spin–orbit shift and, unless the value is vertical, zero-point energy. A member may never have been made. Each ion has the lowest form that any start reached. Other isomers weren't searched for, and may lie lower. Thresholds of attachment aren't checked against measurements."], "members": [{"member": "e⁻ + Sn(NH2) → Sn + NH2⁻", "note": "One determinant may give only part of the spin–orbit lowering of the free Sn, so thresholds that produce it may be too high.", "ωB97M-V": 2.35, "PBE0-D3(BJ)": 2.43, "r²SCAN-D4": 2.44, "B2GP-PLYP-D3(BJ)": 2.38, "CCSD(T)": 2.29}, {"member": "e⁻ + SnMe(NH2) → SnMe + NH2⁻", "ωB97M-V": 2.56, "PBE0-D3(BJ)": 2.61, "r²SCAN-D4": 2.59, "B2GP-PLYP-D3(BJ)": 2.59, "CCSD(T)": 2.54}, {"member": "e⁻ + SnMe2(NH2) → SnMe2 + NH2⁻", "ωB97M-V": 1.43, "PBE0-D3(BJ)": 1.58, "r²SCAN-D4": 1.61, "B2GP-PLYP-D3(BJ)": 1.41, "CCSD(T)": 1.36}, {"member": "e⁻ + SnMe3(NH2) → SnMe3 + NH2⁻", "ωB97M-V": 2.64, "PBE0-D3(BJ)": 2.64, "r²SCAN-D4": 2.54, "B2GP-PLYP-D3(BJ)": 2.63, "CCSD(T)": 2.63}], "agreement": {"margin": 0.05, "all methods": {"on_each_member's_sign": {"agree": 4, "disagree": 0}, "on_each_pair's_order": {"agree": 5, "disagree": 0, "too_close_to_tell": 1}}, "PBE0-D3(BJ) against ωB97M-V": {"on_each_member's_sign": {"agree": 4, "disagree": 0}, "on_each_pair's_order": {"agree": 5, "disagree": 0, "too_close_to_tell": 1}, "mean_difference": 0.07, "mean_absolute_difference_as_percent_of_the_mean_size": 3.1, "mean_absolute_difference_in_changes_between_members_as_percent_of_their_mean_size": 12.5}, "r²SCAN-D4 against ωB97M-V": {"on_each_member's_sign": {"agree": 4, "disagree": 0}, "on_each_pair's_order": {"agree": 5, "disagree": 0, "too_close_to_tell": 1}, "mean_difference": 0.05, "mean_absolute_difference_as_percent_of_the_mean_size": 4.5, "mean_absolute_difference_in_changes_between_members_as_percent_of_their_mean_size": 23.4}, "B2GP-PLYP-D3(BJ) against ωB97M-V": {"on_each_member's_sign": {"agree": 4, "disagree": 0}, "on_each_pair's_order": {"agree": 5, "disagree": 0, "too_close_to_tell": 1}, "mean_difference": 0.0075, "mean_absolute_difference_as_percent_of_the_mean_size": 1.0, "mean_absolute_difference_in_changes_between_members_as_percent_of_their_mean_size": 4.9}, "CCSD(T) against ωB97M-V": {"on_each_member's_sign": {"agree": 4, "disagree": 0}, "on_each_pair's_order": {"agree": 6, "disagree": 0}, "mean_difference": -0.04, "mean_absolute_difference_as_percent_of_the_mean_size": 1.8, "mean_absolute_difference_in_changes_between_members_as_percent_of_their_mean_size": 5.7}}}, {"quantity": "the threshold at 0 K of dissociative ionisation, in eV", "methods_and_checks": ["A threshold is the least energy that an electron has to bring for the parts at rest, with no barrier or resonance calculated, and a negative one means that the step gives out energy. Single points in PySCF, in a triple-zeta basis with diffuse functions (quadruple zeta for CCSD(T)), on ωB97X-D3(BJ) structures, with a shared spin–orbit shift and, unless the value is vertical, zero-point energy. A member may never have been made. Each ion has the lowest form that any start reached. Other isomers weren't searched for, and may lie lower. The check that follows covers only the members that are marked as within it. On 16 measured thresholds of dissociative ionisation (of halomethanes, three hydrides and three carbonyls), ωB97M-V is off by a mean of 0.25 eV (2.1%), which passes the limit of 3% that was set beforehand, as do its trends."], "members": [{"member": "e⁻ + Sn(NH2) → Sn⁺ + NH2 + 2 e⁻", "ωB97M-V": 10.06, "PBE0-D3(BJ)": 10.13, "r²SCAN-D4": 10.22, "B2GP-PLYP-D3(BJ)": 10.09, "CCSD(T)": 10.14}, {"member": "e⁻ + SnMe(NH2) → SnMe⁺ + NH2 + 2 e⁻", "ωB97M-V": 9.96, "PBE0-D3(BJ)": 9.93, "r²SCAN-D4": 9.99, "B2GP-PLYP-D3(BJ)": 9.96, "CCSD(T)": 10.04}, {"member": "e⁻ + SnMe2(NH2) → SnMe2⁺ + NH2 + 2 e⁻", "ωB97M-V": 9.76, "PBE0-D3(BJ)": 9.68, "r²SCAN-D4": 9.7, "B2GP-PLYP-D3(BJ)": 9.72, "CCSD(T)": 9.85}, {"member": "e⁻ + SnMe3(NH2) → SnMe3⁺ + NH2 + 2 e⁻", "ωB97M-V": 9.61, "PBE0-D3(BJ)": 9.48, "r²SCAN-D4": 9.47, "B2GP-PLYP-D3(BJ)": 9.56, "CCSD(T)": 9.71}], "agreement": {"margin": 0.05, "all methods": {"on_each_member's_sign": {"agree": 4, "disagree": 0}, "on_each_pair's_order": {"agree": 6, "disagree": 0}}, "PBE0-D3(BJ) against ωB97M-V": {"on_each_member's_sign": {"agree": 4, "disagree": 0}, "on_each_pair's_order": {"agree": 6, "disagree": 0}, "mean_difference": -0.0425, "mean_absolute_difference_as_percent_of_the_mean_size": 0.8, "mean_absolute_difference_in_changes_between_members_as_percent_of_their_mean_size": 41.9}, "r²SCAN-D4 against ωB97M-V": {"on_each_member's_sign": {"agree": 4, "disagree": 0}, "on_each_pair's_order": {"agree": 6, "disagree": 0}, "mean_difference": -0.0025, "mean_absolute_difference_as_percent_of_the_mean_size": 1.0, "mean_absolute_difference_in_changes_between_members_as_percent_of_their_mean_size": 63.9}, "B2GP-PLYP-D3(BJ) against ωB97M-V": {"on_each_member's_sign": {"agree": 4, "disagree": 0}, "on_each_pair's_order": {"agree": 6, "disagree": 0}, "mean_difference": -0.015, "mean_absolute_difference_as_percent_of_the_mean_size": 0.3, "mean_absolute_difference_in_changes_between_members_as_percent_of_their_mean_size": 18.1}, "CCSD(T) against ωB97M-V": {"on_each_member's_sign": {"agree": 4, "disagree": 0}, "on_each_pair's_order": {"agree": 6, "disagree": 0}, "mean_difference": 0.0875, "mean_absolute_difference_as_percent_of_the_mean_size": 0.9, "mean_absolute_difference_in_changes_between_members_as_percent_of_their_mean_size": 4.5}}}, {"quantity": "the threshold at 0 K of dissociative attachment, with the electron on what remains, in eV", "methods_and_checks": ["A threshold is the least energy that an electron has to bring for the parts at rest, with no barrier or resonance calculated, and a negative one means that the step gives out energy. Single points in PySCF, in a triple-zeta basis with diffuse functions (quadruple zeta for CCSD(T)), on ωB97X-D3(BJ) structures, with a shared spin–orbit shift and, unless the value is vertical, zero-point energy. A member may never have been made. Each ion has the lowest form that any start reached. Other isomers weren't searched for, and may lie lower. Thresholds of attachment aren't checked against measurements."], "members": [{"member": "e⁻ + Sn(NH2) → Sn⁻ + NH2", "ωB97M-V": 1.91, "PBE0-D3(BJ)": 1.72, "r²SCAN-D4": 1.61, "B2GP-PLYP-D3(BJ)": 1.91, "CCSD(T)": 1.77}, {"member": "e⁻ + SnMe(NH2) → SnMe⁻ + NH2", "ωB97M-V": 2.41, "PBE0-D3(BJ)": 2.21, "r²SCAN-D4": 2.08, "B2GP-PLYP-D3(BJ)": 2.4, "CCSD(T)": 2.33}, {"member": "e⁻ + SnMe2(NH2) → SnMe2⁻ + NH2", "ωB97M-V": 1.39, "PBE0-D3(BJ)": 1.34, "r²SCAN-D4": 1.26, "B2GP-PLYP-D3(BJ)": 1.35, "CCSD(T)": 1.32}, {"member": "e⁻ + SnMe3(NH2) → SnMe3⁻ + NH2", "ωB97M-V": 1.75, "PBE0-D3(BJ)": 1.71, "r²SCAN-D4": 1.56, "B2GP-PLYP-D3(BJ)": 1.71, "CCSD(T)": 1.72}], "agreement": {"margin": 0.05, "all methods": {"on_each_member's_sign": {"agree": 4, "disagree": 0}, "on_each_pair's_order": {"agree": 5, "disagree": 0, "too_close_to_tell": 1}}, "PBE0-D3(BJ) against ωB97M-V": {"on_each_member's_sign": {"agree": 4, "disagree": 0}, "on_each_pair's_order": {"agree": 5, "disagree": 0, "too_close_to_tell": 1}, "mean_difference": -0.12, "mean_absolute_difference_as_percent_of_the_mean_size": 6.4, "mean_absolute_difference_in_changes_between_members_as_percent_of_their_mean_size": 19.3}, "r²SCAN-D4 against ωB97M-V": {"on_each_member's_sign": {"agree": 4, "disagree": 0}, "on_each_pair's_order": {"agree": 5, "disagree": 0, "too_close_to_tell": 1}, "mean_difference": -0.237, "mean_absolute_difference_as_percent_of_the_mean_size": 12.7, "mean_absolute_difference_in_changes_between_members_as_percent_of_their_mean_size": 22.0}, "B2GP-PLYP-D3(BJ) against ωB97M-V": {"on_each_member's_sign": {"agree": 4, "disagree": 0}, "on_each_pair's_order": {"agree": 6, "disagree": 0}, "mean_difference": -0.0225, "mean_absolute_difference_as_percent_of_the_mean_size": 1.2, "mean_absolute_difference_in_changes_between_members_as_percent_of_their_mean_size": 4.7}, "CCSD(T) against ωB97M-V": {"on_each_member's_sign": {"agree": 4, "disagree": 0}, "on_each_pair's_order": {"agree": 5, "disagree": 0, "too_close_to_tell": 1}, "mean_difference": -0.08, "mean_absolute_difference_as_percent_of_the_mean_size": 4.3, "mean_absolute_difference_in_changes_between_members_as_percent_of_their_mean_size": 10.6}}}]}